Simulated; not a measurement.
{"material": "amorphous Ge₂₄Se₆₀S₁₆", "nominal_atomic_percent": {"Ge": 24.0, "S": 16.0, "Se": 60.0}, "how_its_cells_were_made": "A learned potential (a NEP) cooled 6 melts of about 100 atoms (starting temperature 1200 K) at 0.7 K/ps, under 0.3 GPa, and another, PET-MAD, annealed them. VASP, in r²SCAN+rVV10 without spin, then relaxed each glass's atoms and volume at 0 K. The melts were cooled under a load, which was chosen to bring six trial glasses near their measured densities. So fast a quench leaves more disorder than a real glass has, and the composition may really crystallise or unmix.", "cell": "Number 4 of 6. One cell's values scatter about the glass's.", "atoms_in_the_cell": {"Ge": 24, "S": 16, "Se": 60}, "structure": {"method": "A learned potential's quench, last relaxed in r²SCAN+rVV10 by our DFT code.", "cubic_cell_side_angstrom": 14.421, "positions_angstrom": {"Ge": [[12.28, 0.15, 0.98], [13.77, 6.88, 8.44], [4.21, 13.93, 1.59], [6.18, 4.84, 11.92], [1.04, 3.84, 8.1], [12.34, 14.2, 3.95], [11.34, 8.09, 10.75], [7.54, 9.96, 8.0], [11.26, 14.07, 11.76], [4.77, 12.03, 12.12], [3.11, 8.45, 3.39], [11.61, 8.16, 13.69], [6.62, 3.82, 0.35], [14.41, 3.09, 14.38], [5.93, 4.47, 9.07], [1.42, 9.56, 7.13], [1.46, 6.29, 5.72], [7.32, 4.26, 5.99], [7.85, 9.99, 4.43], [8.89, 3.79, 3.15], [9.62, 9.58, 1.4], [6.67, 11.89, 0.66], [2.09, 5.09, 1.04], [4.01, 10.62, 9.23]], "S": [[11.58, 1.48, 2.65], [7.8, 13.11, 2.12], [2.61, 11.36, 7.65], [7.34, 5.18, 3.94], [12.73, 12.77, 2.27], [7.72, 5.07, 10.28], [3.77, 8.24, 1.24], [5.73, 5.4, 7.06], [8.77, 3.55, 0.94], [5.06, 12.45, 9.92], [1.51, 6.88, 3.56], [8.5, 9.64, 9.98], [0.96, 5.67, 9.4], [9.72, 10.66, 3.33], [13.14, 8.4, 12.09], [11.34, 10.21, 0.17]], "Se": [[10.71, 13.23, 5.42], [13.22, 2.65, 5.49], [0.02, 4.36, 1.96], [14.41, 0.73, 0.13], [3.85, 4.87, 2.65], [11.84, 6.7, 1.12], [2.21, 4.09, 6.03], [6.62, 13.12, 13.07], [14.24, 0.54, 5.12], [2.65, 12.89, 12.86], [8.83, 1.7, 4.33], [4.74, 9.67, 12.37], [5.72, 2.08, 8.97], [4.47, 11.59, 1.51], [3.23, 13.46, 4.98], [9.75, 7.45, 12.38], [0.25, 10.0, 5.11], [11.29, 14.2, 7.43], [13.28, 2.88, 7.81], [11.07, 4.63, 3.75], [7.94, 1.41, 8.56], [2.46, 0.17, 3.03], [14.29, 9.18, 8.91], [2.18, 3.64, 13.58], [2.01, 7.38, 0.25], [6.2, 6.04, 13.96], [9.43, 13.03, 10.65], [6.34, 2.63, 12.75], [6.36, 0.42, 2.25], [13.57, 6.5, 6.13], [7.62, 9.8, 0.12], [10.3, 5.98, 5.49], [3.45, 0.39, 13.89], [2.4, 2.36, 9.41], [10.43, 14.17, 13.99], [5.03, 8.03, 4.73], [2.79, 9.63, 11.03], [11.64, 6.29, 9.25], [4.28, 5.28, 10.56], [2.07, 10.58, 3.76], [2.88, 7.69, 6.98], [6.84, 1.98, 5.55], [13.16, 12.66, 11.76], [9.57, 7.2, 1.56], [5.48, 8.92, 8.51], [4.05, 0.54, 6.54], [11.31, 1.76, 10.64], [6.52, 8.66, 2.96], [8.23, 0.63, 10.82], [8.55, 8.68, 6.28], [7.59, 12.21, 7.28], [9.45, 4.45, 7.05], [2.15, 0.5, 8.05], [12.79, 4.03, 12.95], [10.66, 10.13, 9.69], [6.5, 11.79, 5.25], [4.94, 2.99, 1.83], [12.83, 12.42, 8.03], [14.15, 13.29, 9.71], [13.41, 2.62, 11.15]]}}, "density": {"method": "The volume that VASP's r²SCAN+rVV10 gave after the learned potential's quench.", "known_error": "It was about 4% under the measured density in 32 chalcogenide glasses and films.", "g_per_cm3": 3.87}, "thermal_conductivity": {"method": "Calculated by the harmonic theory of Allen and Feldman, in r²SCAN+rVV10 without spin, by our plane-wave PAW DFT code. That relaxed the cell's atoms again at its volume, to 0.003 eV/Å, and found its force constants by perturbation theory, at 300 eV and Γ. They were interpolated to 4×4×4 wavevectors, with the long-ranged forces of the Born charges. A mode's diffusivity sums its couplings to the others by the heat flux, and we gave that sum's delta function a Gaussian's standard deviation of 0.43 meV, which is four spacings of the lower half of the modes. The modes have Bose–Einstein statistics, and the structure is frozen at every temperature. Anharmonicity, the long free paths of sound waves, any electrons' heat and a film's interfaces are left out.", "known_error": "It usually reads low, and it failed its check on changes. For about 35 chalcogenide glasses and films at room temperature, it gave a median of about 0.75 of the measured value, and 0.6 to 1.15 for eight in ten. Most bulk selenides read about 0.7, as did Ge₂Sb₂Te₅, the best-measured film, while one laboratory's films and two Te-rich glasses mostly read high. It followed the changes among bulk Ge–Ga–Se glasses, but among like tellurides it did worse than assuming none. Other temperatures are unchecked, and many such glasses soften or crystallise below 600 K.", "at_300_k_w_per_m_k": 0.134, "along_x_y_and_z_at_300_k_w_per_m_k": [0.114, 0.0995, 0.188], "by_temperature_w_per_m_k": {"100 K": 0.12, "150 K": 0.128, "200 K": 0.131, "250 K": 0.133, "300 K": 0.134, "400 K": 0.135, "500 K": 0.135, "600 K": 0.136}}, "dielectric_response": {"method": "Perturbation theory in r²SCAN+rVV10 by our DFT code, on one shifted k-point, with the ions' part from the harmonic modes at Γ. One soft mode can dominate that part in a cell.", "known_error": "These weren't checked against measurements, and defect levels in a quenched cell's gap can inflate them. In 99 chalcogenide cells the electronic constant was a median 6% above that of a method in VASP, and the static one 9%.", "electronic_dielectric_constant": 5.84, "static_dielectric_constant": 7.51, "mean_born_charges_e": {"Ge": 2.4, "S": -1.4, "Se": -0.59}}, "run_times": ["r²SCAN+rVV10 relaxation, perturbation theory with a field and Allen–Feldman sums in our DFT code (100 atoms): 874 s on 16 vCPUs (AMD EPYC)."]}